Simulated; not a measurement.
{"formula": "Y6PdSe5", "space_group": "C2/m", "property": "Bader charges", "method": {"name": "r²SCAN, with Bader's analysis of the density", "program": "our DFT code", "known_error": "In our tests on over 100 crystals, our DFT code's and VASP's mean charges of an element differed by 0.01 e in the median, and by about 0.3 e at most, in perchlorates, where our DFT code's match a calculation with all the electrons."}, "notes": ["A Bader charge is not an oxidation state: in a salt it's usually smaller, and in an alloy it also counts how the atoms share the space.", "Our own script averages the atoms' charges, and gives any maximum of the density on a bond between two like atoms of a non-metal or metalloid to those atoms.", "Electrons between the atoms, as in an electride, count as an atom's unless the density has a maximum there."], "structure": {"cell": {"a": 7.097, "b": 12.289, "c": 7.073, "beta": 109.75}, "sites": [["Y", "4i", 0.2415, 0, 0.7536], ["Y", "8j", 0.2404, 0.162, 0.2404], ["Pd", "2a", 0, 0, 0], ["Se", "2d", 0, 0.5, 0.5], ["Se", "4g", 0, 0.3348, 0], ["Se", "4h", 0, 0.1736, 0.5]], "relaxed_in": "r²SCAN", "starting_structure": "a calculated one from the Alexandria database"}, "values": {"mean_charges_e": {"Y": 1.73, "Pd": -2.42, "Se": -1.59}, "mean_basin_volumes_Å3": {"Y": 16.0, "Pd": 34.8, "Se": 31.9}}, "ground_state": {"method": "r²SCAN", "program": "our DFT code", "energy_above_hull_meV_per_atom": 0, "magnetic_order": "none"}, "run_times": {"this_property": ["Our DFT code, r²SCAN single point with Bader charges (12 atoms, 288 k-points): 19 s on 16 vCPUs (AMD EPYC)."]}}